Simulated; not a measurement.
{"formula": "Zr6NbPd5", "space_group": "Immm", "property": "orbital make-up of the electronic states", "method": {"name": "r²SCAN, with Löwdin's projections of the states", "program": "our DFT code", "known_error": "In our tests on 61 crystals, our DFT code and VASP agreed within 0.05 eV on a centre and 1 point on a share nine times in ten, but another choice of orbitals often changes a share by 10 to 60% of itself, and typically moves a centre by 0.1 eV, or by 0.3 for an early metal's d and 0.7 for a metal's p."}, "notes": ["Our DFT code projects the states on free atoms' orbitals, made orthogonal by Löwdin's method, and our own script averages over energy, so counts and shares are approximate.", "A shell's centre is the mean energy of the middle 80% of its filled states, over all its element's atoms, and its marks are the means around their 10% and 90% points. Its count includes its share of the bonds, so a formally empty shell has one too.", "Energies are from the Fermi level, and states are counted down to −12 eV, or −17 for Zr 4d and Nb 4d. A shell may have gaps between its marks, so its centre is a mean and needn't be a level. Weight in a distant band can pull a mark far out, and the centre too.", "Densities of states are of both spins, and are converged to about 5%, except beside narrow peaks and in dips. Those at the Fermi level are averaged over about 0.1 eV, so beside a steep edge they take in its tail.", "The rest of the states lies in shells that aren't named, such as most elements' outer s, or in no orbital, as between the atoms. Most metals' empty p shells aren't projected on, so their neighbours' counts and shares take in part of that weight."], "structure": {"cell": {"a": 4.758, "b": 6.622, "c": 14.285}, "sites": [["Zr", "4g", 0, 0.2512, 0], ["Zr", "8l", 0, 0.2492, 0.3351], ["Nb", "2b", 0, 0.5, 0.5], ["Pd", "2c", 0.5, 0.5, 0], ["Pd", "4i", 0, 0, 0.1645], ["Pd", "4j", 0.5, 0, 0.3246]], "relaxed_in": "r²SCAN", "starting_structure": "a calculated one from the Alexandria database"}, "values": {"filled_shells": {"Zr 4d": {"electrons_per_atom": 2.9, "centre_eV": -2.27, "lower_mark_eV": -4.7, "upper_mark_eV": -0.3}, "Nb 4d": {"electrons_per_atom": 4.6, "centre_eV": -1.4, "lower_mark_eV": -3.8, "upper_mark_eV": -0.5}, "Pd 4d": {"electrons_per_atom": 9.2, "centre_eV": -3.89, "lower_mark_eV": -4.7, "upper_mark_eV": -2.4}}, "states_at_the_fermi_level_per_eV_per_atom": 0.96, "mean_states_per_eV_per_atom_in_ranges_from_the_fermi_level": {"−1.5 to 0 eV": 0.84, "−0.3 to 0 eV": 0.76, "0 to 0.3 eV": 1.02, "0 to 1.5 eV": 1.04}, "shares_at_the_fermi_level_percent": {"Zr 4d": 65, "Pd 4d": 15, "Nb 4d": 5, "the rest": 15}, "states_at_the_fermi_level_per_eV_per_atom_of_its_element": {"Zr 4d": 1.24, "Nb 4d": 0.58, "Pd 4d": 0.36}}, "ground_state": {"method": "r²SCAN", "program": "our DFT code", "energy_above_hull_meV_per_atom": 78, "magnetic_order": "none"}, "notes_on_the_results": {"notes": ["Within 1.5 eV of the Fermi level the density of states, per eV and atom and averaged over about 0.1 eV, is highest (1.29) at +0.60 eV. It stays above half of that from −1.33 to +0.97 eV. Within 1.5 eV of the Fermi level it is lowest (0.58) at −1.40 eV."]}, "run_times": {"this_property": ["Our DFT code, r²SCAN single point with density of states (12 atoms, 8×8×8 k-mesh, 15×15×15 k-mesh for the density of states): 55 s on 16 vCPUs (AMD EPYC)."]}}